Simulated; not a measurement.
{"formula": "Ca2MnPd3Ge4", "space_group": "P-4m2", "property": "orbital make-up of the electronic states", "method": {"name": "r²SCAN, with Löwdin's projections of the states", "program": "our DFT code", "known_error": "In our tests on 61 crystals, our DFT code and VASP agreed within 0.05 eV on a centre and 1 point on a share nine times in ten, but another choice of orbitals often changes a share by 10 to 60% of itself, and typically moves a centre by 0.1 eV, or by 0.3 for an early metal's d and 0.7 for a metal's p."}, "notes": ["Our DFT code projects the states on free atoms' orbitals, made orthogonal by Löwdin's method, and our own script averages over energy, so counts and shares are approximate.", "A shell's centre is the mean energy of the middle 80% of its filled states, over all its element's atoms, and its marks are the means around their 10% and 90% points. Its count includes its share of the bonds, so a formally empty shell has one too.", "Energies are from the Fermi level, and states are counted down to −12 eV, or −17 for Ge 4s and Ge 4p. A shell may have gaps between its marks, so its centre is a mean and needn't be a level. Weight in a distant band can pull a mark far out, and the centre too.", "Densities of states are of both spins, and are converged to about 5%, except beside narrow peaks and in dips. Those at the Fermi level are averaged over about 0.1 eV, so beside a steep edge they take in its tail.", "The rest of the states lies in shells that aren't named, such as most elements' outer s, or in no orbital, as between the atoms. Most metals' empty p shells aren't projected on, so their neighbours' counts and shares take in part of that weight.", "The empty d shell of Ca is projected on for the shares, and not for the counts.", "The d shell of Ca is wide enough to take in part of the neighbours' states, so its weight at the Fermi level can be too high.", "The remaining notes are on the crystal's structure and ground state.", "r²SCAN can give a metal moments that are too large, or that the real one lacks, and can choose the wrong order."], "caution": "The crystal's structure or ground state is in some doubt; see the notes after the results.", "values": {"filled_shells": {"Mn 3d": {"electrons_per_atom": 5.6, "centre_eV": -3.03, "lower_mark_eV": -4.4, "upper_mark_eV": -1.0}, "Pd 4d": {"electrons_per_atom": 9.3, "centre_eV": -3.66, "lower_mark_eV": -5.1, "upper_mark_eV": -1.9}, "Ge 4s": {"electrons_per_atom": 1.5, "centre_eV": -8.68, "lower_mark_eV": -10.6, "upper_mark_eV": -2.5}, "Ge 4p": {"electrons_per_atom": 3.2, "centre_eV": -3.03, "lower_mark_eV": -5.8, "upper_mark_eV": -0.5}}, "states_at_the_fermi_level_per_eV_per_atom": 0.43, "mean_states_per_eV_per_atom_in_ranges_from_the_fermi_level": {"−1.5 to 0 eV": 0.52, "−0.3 to 0 eV": 0.46, "0 to 0.3 eV": 0.43, "0 to 1.5 eV": 0.4}, "shares_at_the_fermi_level_percent": {"Ge 4p": 44, "Pd 4d": 19, "Ca 3d": 14, "Mn 3d": 11, "Ge 4s": 5, "the rest": 8}, "states_at_the_fermi_level_per_eV_per_atom_of_its_element": {"Ca 3d": 0.29, "Mn 3d": 0.47, "Pd 4d": 0.27, "Ge 4s": 0.05, "Ge 4p": 0.47}}, "structure": {"cell": {"a": 4.214, "c": 10.614}, "sites": [["Ca", "2g", 0, 0.5, 0.2509], ["Mn", "1a", 0, 0, 0], ["Pd", "1b", 0.5, 0.5, 0], ["Pd", "2g", 0, 0.5, 0.6309], ["Ge", "1c", 0.5, 0.5, 0.5], ["Ge", "1d", 0, 0, 0.5], ["Ge", "2g", 0, 0.5, 0.8661]], "relaxed_in": "r²SCAN", "starting_structure": "a calculated one from the Alexandria database"}, "ground_state": {"method": "r²SCAN", "program": "our DFT code", "energy_above_hull_meV_per_atom": 53, "magnetic_order": "ferromagnetic", "kind_of_order_is_decided_in_this_method": false}, "notes_on_the_results": {"notes": ["Within 1.5 eV of the Fermi level the density of states, per eV and atom and averaged over about 0.1 eV, is highest (0.61) at −0.65 eV. Within 1.5 eV of the Fermi level it is lowest (0.28) at +0.85 eV.", "The remaining notes are on the crystal's structure and ground state.", "The magnetic order is undecided, since the lowest states are too close to rank with confidence."]}, "run_times": {"this_property": ["Our DFT code, r²SCAN single point with density of states, 2 runs (10 atoms, 324 k-points, 1,792-point k-mesh for the density of states, spin-polarised): 76 to 84 s each on 16 vCPUs (AMD EPYC).", "Of these, the runs added for the analysis of the shells (methods run: r²SCAN) used 20 vCPU-minutes.", "Of these, the runs added for the analysis of the Fermi level (methods run: r²SCAN) used 22 vCPU-minutes.", "A calculation may also rest on runs that weren't added for it."]}}